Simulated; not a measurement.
{"formula": "Sr2Zn17", "space_group": "R-3m", "property": "electric field gradients and quadrupole couplings", "method": {"name": "r²SCAN", "program": "dft", "known_error": "In our tests on 74 crystals, 83 quadrupole couplings of various elements lay typically 10% from the measured ones, and within 25% four times in five, though small ones can be far off."}, "notes": ["The gradients are for atoms at rest. Vzz is the tensor's principal value of largest size. A coupling is the size of eQVzz/h, for the isotope's tabulated quadrupole moment Q (Stone, IAEA, INDC(NDS)-0833, 2021). A site's number counts its element's sites in the structure's order."], "caution": "Some of these results are doubtful; see the notes after them.", "values": {"sites": {"Sr": {"Vzz_1e21_V_per_m2": null}, "Zn1": {"Vzz_1e21_V_per_m2": -1.92, "asymmetry": 0.0, "Vzz_axis": "along c (towards a neighbouring Zn)", "isotope": "67Zn", "quadrupole_coupling_size_MHz": 5.67, "highest_NQR_line_MHz": 1.7}, "Zn2": {"Vzz_1e21_V_per_m2": -1.56, "asymmetry": 0.2, "Vzz_axis": "at 34° to its shortest bond (to Zn)", "isotope": "67Zn", "quadrupole_coupling_size_MHz": 4.59, "highest_NQR_line_MHz": 1.37}, "Zn3": {"Vzz_1e21_V_per_m2": 3.02, "asymmetry": 0.94, "Vzz_axis": "at right angles to c", "isotope": "67Zn", "quadrupole_coupling_size_MHz": 8.91, "highest_NQR_line_MHz": 2.38}, "Zn4": {"Vzz_1e21_V_per_m2": -0.98, "asymmetry": 0.71, "Vzz_axis": "at right angles to c", "isotope": "67Zn", "quadrupole_coupling_size_MHz": 2.89, "highest_NQR_line_MHz": 0.802}}}, "structure": {"cell": {"a": 9.068, "c": 13.224}, "sites": [["Sr", "6c", 0, 0, 0.3397], ["Zn", "6c", 0, 0, 0.0982], ["Zn", "9d", 0.5, 0, 0.5], ["Zn", "18f", 0.2887, 0, 0], ["Zn", "18h", 0.1657, 0.8343, 0.4896]], "relaxed_in": "r²SCAN", "starting_structure": "a calculated one from the Alexandria database"}, "ground_state": {"method": "r²SCAN", "program": "dft", "energy_above_hull_meV_per_atom": 42, "magnetic_order": "none"}, "notes_on_the_results": {"notes": ["In 10²¹ V/m², Vzz comes out as −0.16 (asymmetry 0.00) at Sr. That isn't given as a value, since it changes much with the k-points.", "Where the asymmetry is near 1, Vzz's sign and axis say little."]}, "run_times": {"this_property": ["r²SCAN single point with electric field gradients, 2 runs (19 atoms): 15 s (400 k-points) and 29 s (720 k-points) on 16 vCPUs (Intel Xeon)."]}}